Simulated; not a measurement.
{"material": "amorphous Zr₀.₇La₀.₃O₁.₈₅ on GaN", "family": "amorphous insulators on GaN and silicon carbide", "design": {"channel": "GaN", "host": "Zr", "guest": "La", "share": 0.3, "nitrogen": 0}, "what": "one periodic stack of amorphous Zr₀.₇La₀.₃O₁.₈₅ and GaN(0001), with two interfaces", "formula": "Ga120La10Zr24H18N120O72", "method": "Quenched from the melt with the learned potential PET-MAD, and partly relaxed in r²SCAN with the channel's inner planes held. The barriers use this stack's line-up, HSE06 edges for the channel, and dielectric-dependent PBE0 edges for the vibrating glass. The channel is two mirrored halves, whose backs are capped with hydrogen and face each other across a gap.", "check_against_measurements": {"summary": "Barriers for holes were compared with 18 photoemission values from three groups, mostly of simple oxides on GaN. A change of insulator within one group's values was 0.63 eV off, against 1.03 eV for predicting no change, but among the metal oxides alone it was hardly better than predicting no change. Barriers for electrons failed the same check (1.6 eV off, no better than no change), and oxynitrides, the interface's own dipole and the other properties are unchecked.", "properties": {"barrier for holes": {"bar": "missed, with an error in a change of 0.63 eV, where 0.5 was allowed and predicting no change gives 1.03", "least_change_taken_as_resolved": "0.65 eV"}}, "failed": {"barrier for electrons": "an error in a change of 1.63 eV, against a bar of 0.50 and 1.60 for predicting no change"}}, "known_limit": "Against 12 measured cases on GaN and SiC, ten of this method's conduction edges were within about 0.8 eV, as often high as low. MgO's was about 3 eV too low, and that of an oxide of Al and Ti 1.5 eV too high. So a change in the barrier for electrons between insulators was no better than predicting none.", "caveats": ["By our own rule, a cell is partly crystallised if its cations' strongest Bragg peak is over half a perfect crystal's. Glassy ones have 0.15 to 0.4 of it, and some lie between.", "The hybrid's gaps of these glasses can miss those of real films by about 2 eV either way. Silica's is 9.9 eV against a measured 8.9 (Afanas'ev and Stesmans, 2000), and MgO's barriers on GaN are 2.3 eV for holes and 0.1 for electrons, against a measured 1.2 and 2.8 (Supardan and colleagues, 2019)."], "against_photoemission": "This very pair wasn't compared. In the check's ZrO₂ on GaN, the insulator's conduction edge over the channel's valence edge is 0.32 eV below one group's measured value, and the barrier for holes is 0.75 eV above one group's measured value. This design may miss by another amount.", "quench_ps": 13.8, "partly_crystallised": false, "strongest_bragg_peak_of_the_cations": 0.415, "barriers_ev": {"electrons": 1.393, "holes": 1.184}, "r2scan_gap_at_one_k_point_ev": 2.298, "largest_force_left_ev_angstrom": 0.067, "structure_from_learned_potential": {"lattice_angstrom": [[9.567, 5.524, 0.0], [-9.567, 5.524, 0.0], [0.0, 0.0, 44.865]], "sites_fractional": [["Ga", 0.0016, 0.5066, 0.6268], ["Ga", 0.1677, 0.837, 0.6247], ["Ga", 0.0002, 0.0058, 0.6228], ["Ga", 0.1654, 0.3416, 0.6232], ["Ga", 0.332, 0.6663, 0.628], ["Ga", 0.3316, 0.1699, 0.6239], ["Ga", 0.5001, 0.504, 0.6244], ["Ga", 0.6699, 0.8357, 0.6247], ["Ga", 0.4992, 0.0006, 0.6259], ["Ga", 0.6669, 0.3352, 0.6254], ["Ga", 0.8344, 0.6727, 0.6248], ["Ga", 0.8335, 0.1716, 0.6255], ["N", 0.169, 0.6702, 0.6118], ["N", 0.3339, 0.0037, 0.611], ["N", 0.1675, 0.1737, 0.6103], ["N", 0.3344, 0.5049, 0.6108], ["N", 0.4992, 0.8329, 0.6125], ["N", 0.4998, 0.3347, 0.6112], ["N", 0.6683, 0.6698, 0.6102], ["N", 0.8327, 0.0052, 0.6105], ["N", 0.6638, 0.1675, 0.6114], ["N", 0.834, 0.5042, 0.6116], ["N", 0.001, 0.8378, 0.6108], ["N", 0.9986, 0.3399, 0.6107], ["Ga", 0.1672, 0.6665, 0.568], ["Ga", 0.3337, 0.0003, 0.5674], ["Ga", 0.1671, 0.1678, 0.5669], ["Ga", 0.3339, 0.5014, 0.5674], ["Ga", 0.4994, 0.8327, 0.5683], ["Ga", 0.5004, 0.3335, 0.5675], ["Ga", 0.6672, 0.6672, 0.5671], ["Ga", 0.8327, 0.0008, 0.5672], ["Ga", 0.6661, 0.1666, 0.5678], ["Ga", 0.8338, 0.5005, 0.5678], ["Ga", 0.0001, 0.8334, 0.5672], ["Ga", 0.9994, 0.3343, 0.5674], ["N", 0.0, 0.5, 0.5532], ["N", 0.1667, 0.8333, 0.5532], ["N", 0.0, 0.0, 0.5532], ["N", 0.1667, 0.3333, 0.5532], ["N", 0.3333, 0.6667, 0.5532], ["N", 0.3333, 0.1667, 0.5532], ["N", 0.5, 0.5, 0.5532], ["N", 0.6667, 0.8333, 0.5532], ["N", 0.5, 0.0, 0.5532], ["N", 0.6667, 0.3333, 0.5532], ["N", 0.8333, 0.6667, 0.5532], ["N", 0.8333, 0.1667, 0.5532], ["Ga", 0.0, 0.5, 0.5096], ["Ga", 0.1667, 0.8333, 0.5096], ["Ga", 0.0, 0.0, 0.5096], ["Ga", 0.1667, 0.3333, 0.5096], ["Ga", 0.3333, 0.6667, 0.5096], ["Ga", 0.3333, 0.1667, 0.5096], ["Ga", 0.5, 0.5, 0.5096], ["Ga", 0.6667, 0.8333, 0.5096], ["Ga", 0.5, 0.0, 0.5096], ["Ga", 0.6667, 0.3333, 0.5096], ["Ga", 0.8333, 0.6667, 0.5096], ["Ga", 0.8333, 0.1667, 0.5096], ["N", 0.1667, 0.6667, 0.4953], ["N", 0.3333, 1.0, 0.4953], ["N", 0.1667, 0.1667, 0.4953], ["N", 0.3333, 0.5, 0.4953], ["N", 0.5, 0.8333, 0.4953], ["N", 0.5, 0.3333, 0.4953], ["N", 0.6667, 0.6667, 0.4953], ["N", 0.8333, 1.0, 0.4953], ["N", 0.6667, 0.1667, 0.4953], ["N", 0.8333, 0.5, 0.4953], ["N", 0.0, 0.8333, 0.4953], ["N", 1.0, 0.3333, 0.4953], ["Ga", 0.1667, 0.6667, 0.4517], ["Ga", 0.3333, 1.0, 0.4517], ["Ga", 0.1667, 0.1667, 0.4517], ["Ga", 0.3333, 0.5, 0.4517], ["Ga", 0.5, 0.8333, 0.4517], ["Ga", 0.5, 0.3333, 0.4517], ["Ga", 0.6667, 0.6667, 0.4517], ["Ga", 0.8333, 1.0, 0.4517], ["Ga", 0.6667, 0.1667, 0.4517], ["Ga", 0.8333, 0.5, 0.4517], ["Ga", 0.0, 0.8333, 0.4517], ["Ga", 1.0, 0.3333, 0.4517], ["N", 0.0, 0.5, 0.4374], ["N", 0.1667, 0.8333, 0.4374], ["N", 0.0, 0.0, 0.4374], ["N", 0.1667, 0.3333, 0.4374], ["N", 0.3333, 0.6667, 0.4374], ["N", 0.3333, 0.1667, 0.4374], ["N", 0.5, 0.5, 0.4374], ["N", 0.6667, 0.8333, 0.4374], ["N", 0.5, 0.0, 0.4374], ["N", 0.6667, 0.3333, 0.4374], ["N", 0.8333, 0.6667, 0.4374], ["N", 0.8333, 0.1667, 0.4374], ["Ga", 0.0, 0.5, 0.3938], ["Ga", 0.1667, 0.8333, 0.3938], ["Ga", 0.0, 0.0, 0.3938], ["Ga", 0.1667, 0.3333, 0.3938], ["Ga", 0.3333, 0.6667, 0.3938], ["Ga", 0.3333, 0.1667, 0.3938], ["Ga", 0.5, 0.5, 0.3938], ["Ga", 0.6667, 0.8333, 0.3938], ["Ga", 0.5, 0.0, 0.3938], ["Ga", 0.6667, 0.3333, 0.3938], ["Ga", 0.8333, 0.6667, 0.3938], ["Ga", 0.8333, 0.1667, 0.3938], ["N", 0.1667, 0.6667, 0.3796], ["N", 0.3333, 1.0, 0.3796], ["N", 0.1667, 0.1667, 0.3796], ["N", 0.3333, 0.5, 0.3796], ["N", 0.5, 0.8333, 0.3796], ["N", 0.5, 0.3333, 0.3796], ["N", 0.6667, 0.6667, 0.3796], ["N", 0.8333, 1.0, 0.3796], ["N", 0.6667, 0.1667, 0.3796], ["N", 0.8333, 0.5, 0.3796], ["N", 0.0, 0.8333, 0.3796], ["N", 1.0, 0.3333, 0.3796], ["H", 0.3333, 1.0, 0.3568], ["H", 0.1667, 0.1667, 0.3568], ["H", 0.3333, 0.5, 0.3568], ["H", 0.5, 0.8333, 0.3568], ["H", 0.6667, 0.6667, 0.3568], ["H", 0.6667, 0.1667, 0.3568], ["H", 0.8333, 0.5, 0.3568], ["H", 0.0, 0.8333, 0.3568], ["H", 1.0, 0.3333, 0.3568], ["Ga", 0.0025, 0.498, 0.9981], ["Ga", 0.1756, 0.8347, 0.0032], ["Ga", 0.003, 0.0002, 0.0032], ["Ga", 0.1689, 0.3333, 0.0007], ["Ga", 0.3376, 0.6697, 0.998], ["Ga", 0.3339, 0.1638, 0.0], ["Ga", 0.5032, 0.4929, 0.9971], ["Ga", 0.6696, 0.8283, 0.0001], ["Ga", 0.5107, 1.0, 0.9983], ["Ga", 0.6689, 0.3318, 0.9985], ["Ga", 0.8376, 0.6663, 0.9999], ["Ga", 0.8376, 0.1687, 0.0029], ["N", 0.1683, 0.663, 0.0138], ["N", 0.3441, 0.0025, 0.0141], ["N", 0.1704, 0.168, 0.0151], ["N", 0.3385, 0.5011, 0.0123], ["N", 0.5043, 0.8322, 0.014], ["N", 0.5017, 0.3295, 0.0139], ["N", 0.6682, 0.661, 0.0132], ["N", 0.8347, 0.998, 0.015], ["N", 0.6693, 0.1678, 0.0144], ["N", 0.836, 0.4985, 0.0131], ["N", 0.0042, 0.8321, 0.0151], ["N", 0.0048, 0.3356, 0.0149], ["Ga", 0.1668, 0.665, 0.0576], ["Ga", 0.336, 0.0014, 0.0579], ["Ga", 0.1679, 0.1676, 0.0584], ["Ga", 0.3349, 0.5009, 0.0568], ["Ga", 0.5002, 0.8334, 0.0574], ["Ga", 0.5006, 0.3334, 0.0573], ["Ga", 0.6663, 0.6653, 0.0573], ["Ga", 0.8329, 0.9993, 0.0585], ["Ga", 0.666, 0.1669, 0.0578], ["Ga", 0.8337, 0.4993, 0.0572], ["Ga", 0.0001, 0.8325, 0.0585], ["Ga", 0.0011, 0.3344, 0.0582], ["N", 0.0, 0.5, 0.0722], ["N", 0.1667, 0.8333, 0.0722], ["N", 0.0, 0.0, 0.0722], ["N", 0.1667, 0.3333, 0.0722], ["N", 0.3333, 0.6667, 0.0722], ["N", 0.3333, 0.1667, 0.0722], ["N", 0.5, 0.5, 0.0722], ["N", 0.6667, 0.8333, 0.0722], ["N", 0.5, 0.0, 0.0722], ["N", 0.6667, 0.3333, 0.0722], ["N", 0.8333, 0.6667, 0.0722], ["N", 0.8333, 0.1667, 0.0722], ["Ga", 0.0, 0.5, 0.1158], ["Ga", 0.1667, 0.8333, 0.1158], ["Ga", 0.0, 0.0, 0.1158], ["Ga", 0.1667, 0.3333, 0.1158], ["Ga", 0.3333, 0.6667, 0.1158], ["Ga", 0.3333, 0.1667, 0.1158], ["Ga", 0.5, 0.5, 0.1158], ["Ga", 0.6667, 0.8333, 0.1158], ["Ga", 0.5, 0.0, 0.1158], ["Ga", 0.6667, 0.3333, 0.1158], ["Ga", 0.8333, 0.6667, 0.1158], ["Ga", 0.8333, 0.1667, 0.1158], ["N", 0.1667, 0.6667, 0.13], ["N", 0.3333, 1.0, 0.13], ["N", 0.1667, 0.1667, 0.13], ["N", 0.3333, 0.5, 0.13], ["N", 0.5, 0.8333, 0.13], ["N", 0.5, 0.3333, 0.13], ["N", 0.6667, 0.6667, 0.13], ["N", 0.8333, 1.0, 0.13], ["N", 0.6667, 0.1667, 0.13], ["N", 0.8333, 0.5, 0.13], ["N", 0.0, 0.8333, 0.13], ["N", 1.0, 0.3333, 0.13], ["Ga", 0.1667, 0.6667, 0.1737], ["Ga", 0.3333, 1.0, 0.1737], ["Ga", 0.1667, 0.1667, 0.1737], ["Ga", 0.3333, 0.5, 0.1737], ["Ga", 0.5, 0.8333, 0.1737], ["Ga", 0.5, 0.3333, 0.1737], ["Ga", 0.6667, 0.6667, 0.1737], ["Ga", 0.8333, 1.0, 0.1737], ["Ga", 0.6667, 0.1667, 0.1737], ["Ga", 0.8333, 0.5, 0.1737], ["Ga", 0.0, 0.8333, 0.1737], ["Ga", 1.0, 0.3333, 0.1737], ["N", 0.0, 0.5, 0.1879], ["N", 0.1667, 0.8333, 0.1879], ["N", 0.0, 0.0, 0.1879], ["N", 0.1667, 0.3333, 0.1879], ["N", 0.3333, 0.6667, 0.1879], ["N", 0.3333, 0.1667, 0.1879], ["N", 0.5, 0.5, 0.1879], ["N", 0.6667, 0.8333, 0.1879], ["N", 0.5, 0.0, 0.1879], ["N", 0.6667, 0.3333, 0.1879], ["N", 0.8333, 0.6667, 0.1879], ["N", 0.8333, 0.1667, 0.1879], ["Ga", 0.0, 0.5, 0.2316], ["Ga", 0.1667, 0.8333, 0.2316], ["Ga", 0.0, 0.0, 0.2316], ["Ga", 0.1667, 0.3333, 0.2316], ["Ga", 0.3333, 0.6667, 0.2316], ["Ga", 0.3333, 0.1667, 0.2316], ["Ga", 0.5, 0.5, 0.2316], ["Ga", 0.6667, 0.8333, 0.2316], ["Ga", 0.5, 0.0, 0.2316], ["Ga", 0.6667, 0.3333, 0.2316], ["Ga", 0.8333, 0.6667, 0.2316], ["Ga", 0.8333, 0.1667, 0.2316], ["N", 0.1667, 0.6667, 0.2458], ["N", 0.3333, 1.0, 0.2458], ["N", 0.1667, 0.1667, 0.2458], ["N", 0.3333, 0.5, 0.2458], ["N", 0.5, 0.8333, 0.2458], ["N", 0.5, 0.3333, 0.2458], ["N", 0.6667, 0.6667, 0.2458], ["N", 0.8333, 1.0, 0.2458], ["N", 0.6667, 0.1667, 0.2458], ["N", 0.8333, 0.5, 0.2458], ["N", 0.0, 0.8333, 0.2458], ["N", 1.0, 0.3333, 0.2458], ["H", 0.3333, 1.0, 0.2686], ["H", 0.1667, 0.1667, 0.2686], ["H", 0.3333, 0.5, 0.2686], ["H", 0.5, 0.8333, 0.2686], ["H", 0.6667, 0.6667, 0.2686], ["H", 0.6667, 0.1667, 0.2686], ["H", 0.8333, 0.5, 0.2686], ["H", 0.0, 0.8333, 0.2686], ["H", 1.0, 0.3333, 0.2686], ["O", 0.7411, 0.9539, 0.7211], ["O", 0.1711, 0.9159, 0.7205], ["O", 0.0239, 0.0849, 0.7204], ["Zr", 0.0159, 0.7089, 0.6961], ["O", 0.5445, 0.619, 0.8873], ["O", 0.4761, 0.3762, 0.8456], ["O", 0.5875, 0.5009, 0.7289], ["O", 0.1979, 0.8565, 0.962], ["O", 0.5195, 0.5119, 0.6646], ["O", 0.411, 0.444, 0.7814], ["Zr", 0.6587, 0.5682, 0.8615], ["Zr", 0.9246, 0.4492, 0.8118], ["O", 0.7291, 0.217, 0.7275], ["O", 0.0654, 0.8006, 0.7717], ["Zr", 0.064, 0.7515, 0.8645], ["O", 0.0278, 0.3534, 0.8034], ["La", 0.7837, 0.6096, 0.7631], ["Zr", 0.6654, 0.51, 0.6884], ["O", 0.4749, 0.9828, 0.6671], ["O", 0.4227, 0.9354, 0.7264], ["O", 0.8341, 0.2022, 0.6652], ["O", 0.3264, 0.6475, 0.6698], ["La", 0.1766, 0.4106, 0.8501], ["O", 0.3505, 0.6956, 0.8918], ["Zr", 0.856, 0.9136, 0.6953], ["Zr", 0.5085, 0.7532, 0.8642], ["O", 0.3666, 0.9932, 0.7779], ["O", 0.4689, 0.1249, 0.8321], ["O", 0.0846, 0.7308, 0.9092], ["Zr", 0.492, 0.2863, 0.9305], ["O", 0.1538, 0.3213, 0.9585], ["O", 0.4408, 0.1841, 0.7201], ["Zr", 0.552, 0.1197, 0.7521], ["O", 0.1098, 0.991, 0.9063], ["O", 0.8431, 0.5273, 0.7125], ["Zr", 0.4114, 0.6239, 0.784], ["O", 0.2966, 0.7355, 0.7902], ["O", 0.741, 0.3127, 0.8309], ["Zr", 0.9829, 0.3192, 0.9305], ["O", 0.6798, 0.3541, 0.6673], ["La", 0.8336, 0.5089, 0.9225], ["O", 0.0647, 0.911, 0.8452], ["Zr", 0.3753, 0.9171, 0.8189], ["O", 0.4623, 0.1203, 0.9031], ["Zr", 0.7245, 0.9365, 0.8066], ["O", 0.6266, 0.4214, 0.8968], ["Zr", 0.8472, 0.3443, 0.6928], ["O", 0.0053, 0.0317, 0.6638], ["O", 0.2781, 0.3611, 0.717], ["Zr", 0.7178, 0.9956, 0.9381], ["O", 0.1613, 0.3517, 0.665], ["O", 0.8839, 0.4849, 0.7724], ["La", 0.6673, 0.1462, 0.8687], ["O", 0.3169, 0.1618, 0.9583], ["O", 0.6058, 0.7563, 0.7806], ["Zr", 0.3412, 0.0159, 0.6919], ["O", 0.3221, 0.2851, 0.908], ["O", 0.0247, 0.9989, 0.9621], ["O", 0.8397, 0.6865, 0.6672], ["O", 0.1461, 0.6607, 0.7192], ["Zr", 0.0402, 0.8429, 0.9406], ["La", 0.3545, 0.8643, 0.9231], ["Zr", 0.237, 0.8037, 0.7538], ["O", 0.6244, 0.9373, 0.8962], ["O", 0.6594, 0.3329, 0.957], ["O", 0.3553, 0.6307, 0.7368], ["O", 0.1324, 0.1946, 0.8551], ["O", 0.5415, 0.9098, 0.8316], ["O", 0.8394, 0.1717, 0.9618], ["La", 0.2967, 0.1299, 0.8659], ["O", 0.6749, 0.0639, 0.7787], ["La", 0.3674, 0.5341, 0.9272], ["O", 0.9008, 0.7937, 0.7228], ["La", 0.5212, 0.822, 0.7002], ["O", 0.1657, 0.8458, 0.6659], ["O", 0.017, 0.3614, 0.7169], ["Zr", 0.2104, 0.5146, 0.7038], ["O", 0.6917, 0.8399, 0.6657], ["O", 0.5466, 0.9956, 0.957], ["O", 0.6881, 0.8327, 0.9588], ["O", 0.1423, 0.4044, 0.9016], ["La", 0.9048, 0.1886, 0.7547], ["Zr", 0.0595, 0.9725, 0.7561], ["O", 0.9898, 0.4732, 0.9567], ["O", 0.7028, 0.7878, 0.8425], ["Zr", 0.1508, 0.1626, 0.9333], ["Zr", 0.575, 0.3297, 0.8155], ["O", 0.0523, 0.5887, 0.842], ["O", 0.7225, 0.539, 0.8172], ["O", 0.0049, 0.5269, 0.6684], ["O", 0.9039, 0.9854, 0.7801], ["O", 0.4963, 0.4624, 0.9563], ["O", 0.9395, 0.1111, 0.9161], ["O", 0.3889, 0.6105, 0.8307], ["O", 0.5554, 0.2933, 0.7712], ["Zr", 0.3992, 0.3243, 0.7472], ["Zr", 0.1663, 0.2026, 0.6874], ["O", 0.2809, 0.8785, 0.8582], ["O", 0.8681, 0.683, 0.9583], ["O", 0.8361, 0.3069, 0.9021], ["O", 0.8178, 0.0799, 0.839], ["O", 0.2262, 0.1508, 0.7629], ["La", 0.9271, 0.9884, 0.868], ["O", 0.3042, 0.1558, 0.6664], ["O", 0.3426, 0.6876, 0.9572], ["O", 0.854, 0.6679, 0.878]]}, "structure_after_r2scan": {"lattice_angstrom": [[9.567, 5.524, 0.0], [-9.567, 5.524, 0.0], [0.0, 0.0, 44.865]], "sites_fractional": [["Ga", 0.9995, 0.5054, 0.6271], ["Ga", 0.1653, 0.8356, 0.625], ["Ga", 0.998, 0.0047, 0.6231], ["Ga", 0.1635, 0.3408, 0.6235], ["Ga", 0.33, 0.6653, 0.6282], ["Ga", 0.3294, 0.1687, 0.6244], ["Ga", 0.4983, 0.5029, 0.6246], ["Ga", 0.6678, 0.8347, 0.625], ["Ga", 0.4969, 0.9997, 0.6262], ["Ga", 0.6646, 0.3342, 0.6255], ["Ga", 0.8322, 0.6715, 0.6252], ["Ga", 0.8314, 0.1708, 0.6259], ["N", 0.1672, 0.6691, 0.6119], ["N", 0.3317, 0.0027, 0.6112], ["N", 0.1656, 0.1728, 0.6105], ["N", 0.3327, 0.5041, 0.6109], ["N", 0.4973, 0.8322, 0.6126], ["N", 0.4977, 0.3336, 0.6113], ["N", 0.6666, 0.669, 0.6104], ["N", 0.8308, 0.0044, 0.6106], ["N", 0.6619, 0.1667, 0.6115], ["N", 0.8321, 0.5033, 0.6117], ["N", 0.999, 0.8369, 0.6109], ["N", 0.9967, 0.339, 0.6108], ["Ga", 0.167, 0.6664, 0.5682], ["Ga", 0.3335, 0.0003, 0.5676], ["Ga", 0.167, 0.1679, 0.5671], ["Ga", 0.3336, 0.5013, 0.5676], ["Ga", 0.4992, 0.8327, 0.5684], ["Ga", 0.5001, 0.3334, 0.5677], ["Ga", 0.6671, 0.6672, 0.5673], ["Ga", 0.8325, 0.0008, 0.5674], ["Ga", 0.6659, 0.1665, 0.5679], ["Ga", 0.8337, 0.5005, 0.568], ["Ga", 0.9998, 0.8333, 0.5674], ["Ga", 0.9992, 0.3343, 0.5676], ["N", 0.0, 0.5, 0.5532], ["N", 0.1667, 0.8333, 0.5532], ["N", 0.0, 0.0, 0.5532], ["N", 0.1667, 0.3333, 0.5532], ["N", 0.3333, 0.6667, 0.5532], ["N", 0.3333, 0.1667, 0.5532], ["N", 0.5, 0.5, 0.5532], ["N", 0.6667, 0.8333, 0.5532], ["N", 0.5, 0.0, 0.5532], ["N", 0.6667, 0.3333, 0.5532], ["N", 0.8333, 0.6667, 0.5532], ["N", 0.8333, 0.1667, 0.5532], ["Ga", 0.0, 0.5, 0.5096], ["Ga", 0.1667, 0.8333, 0.5096], ["Ga", 0.0, 0.0, 0.5096], ["Ga", 0.1667, 0.3333, 0.5096], ["Ga", 0.3333, 0.6667, 0.5096], ["Ga", 0.3333, 0.1667, 0.5096], ["Ga", 0.5, 0.5, 0.5096], ["Ga", 0.6667, 0.8333, 0.5096], ["Ga", 0.5, 0.0, 0.5096], ["Ga", 0.6667, 0.3333, 0.5096], ["Ga", 0.8333, 0.6667, 0.5096], ["Ga", 0.8333, 0.1667, 0.5096], ["N", 0.1667, 0.6667, 0.4953], ["N", 0.3333, 1.0, 0.4953], ["N", 0.1667, 0.1667, 0.4953], ["N", 0.3333, 0.5, 0.4953], ["N", 0.5, 0.8333, 0.4953], ["N", 0.5, 0.3333, 0.4953], ["N", 0.6667, 0.6667, 0.4953], ["N", 0.8333, 1.0, 0.4953], ["N", 0.6667, 0.1667, 0.4953], ["N", 0.8333, 0.5, 0.4953], ["N", 0.0, 0.8333, 0.4953], ["N", 1.0, 0.3333, 0.4953], ["Ga", 0.1667, 0.6667, 0.4517], ["Ga", 0.3333, 1.0, 0.4517], ["Ga", 0.1667, 0.1667, 0.4517], ["Ga", 0.3333, 0.5, 0.4517], ["Ga", 0.5, 0.8333, 0.4517], ["Ga", 0.5, 0.3333, 0.4517], ["Ga", 0.6667, 0.6667, 0.4517], ["Ga", 0.8333, 1.0, 0.4517], ["Ga", 0.6667, 0.1667, 0.4517], ["Ga", 0.8333, 0.5, 0.4517], ["Ga", 0.0, 0.8333, 0.4517], ["Ga", 1.0, 0.3333, 0.4517], ["N", 0.0, 0.5, 0.4374], ["N", 0.1667, 0.8333, 0.4374], ["N", 0.0, 0.0, 0.4374], ["N", 0.1667, 0.3333, 0.4374], ["N", 0.3333, 0.6667, 0.4374], ["N", 0.3333, 0.1667, 0.4374], ["N", 0.5, 0.5, 0.4374], ["N", 0.6667, 0.8333, 0.4374], ["N", 0.5, 0.0, 0.4374], ["N", 0.6667, 0.3333, 0.4374], ["N", 0.8333, 0.6667, 0.4374], ["N", 0.8333, 0.1667, 0.4374], ["Ga", 0.0, 0.5, 0.3938], ["Ga", 0.1667, 0.8333, 0.3938], ["Ga", 0.0, 0.0, 0.3938], ["Ga", 0.1667, 0.3333, 0.3938], ["Ga", 0.3333, 0.6667, 0.3938], ["Ga", 0.3333, 0.1667, 0.3938], ["Ga", 0.5, 0.5, 0.3938], ["Ga", 0.6667, 0.8333, 0.3938], ["Ga", 0.5, 0.0, 0.3938], ["Ga", 0.6667, 0.3333, 0.3938], ["Ga", 0.8333, 0.6667, 0.3938], ["Ga", 0.8333, 0.1667, 0.3938], ["N", 0.1667, 0.6667, 0.3796], ["N", 0.3333, 1.0, 0.3796], ["N", 0.1667, 0.1667, 0.3796], ["N", 0.3333, 0.5, 0.3796], ["N", 0.5, 0.8333, 0.3796], ["N", 0.5, 0.3333, 0.3796], ["N", 0.6667, 0.6667, 0.3796], ["N", 0.8333, 1.0, 0.3796], ["N", 0.6667, 0.1667, 0.3796], ["N", 0.8333, 0.5, 0.3796], ["N", 0.0, 0.8333, 0.3796], ["N", 1.0, 0.3333, 0.3796], ["H", 0.3333, 1.0, 0.3568], ["H", 0.1667, 0.1667, 0.3568], ["H", 0.3333, 0.5, 0.3568], ["H", 0.5, 0.8333, 0.3568], ["H", 0.6667, 0.6667, 0.3568], ["H", 0.6667, 0.1667, 0.3568], ["H", 0.8333, 0.5, 0.3568], ["H", 0.0, 0.8333, 0.3568], ["H", 1.0, 0.3333, 0.3568], ["Ga", 0.9997, 0.4952, 0.998], ["Ga", 0.1734, 0.8325, 0.0031], ["Ga", 0.0013, 0.9978, 0.0031], ["Ga", 0.1663, 0.3307, 0.0004], ["Ga", 0.336, 0.6676, 0.998], ["Ga", 0.332, 0.1621, 0.9999], ["Ga", 0.5003, 0.4909, 0.997], ["Ga", 0.6682, 0.8272, 0.0003], ["Ga", 0.5083, 0.9979, 0.9985], ["Ga", 0.6662, 0.3298, 0.9985], ["Ga", 0.8351, 0.6635, 0.0001], ["Ga", 0.8352, 0.1662, 0.0029], ["N", 0.1664, 0.6608, 0.0138], ["N", 0.3419, 0.0006, 0.0141], ["N", 0.1685, 0.166, 0.0151], ["N", 0.3359, 0.4987, 0.0124], ["N", 0.5028, 0.8306, 0.0141], ["N", 0.4996, 0.328, 0.014], ["N", 0.6662, 0.6593, 0.0133], ["N", 0.8336, 0.9964, 0.0152], ["N", 0.6673, 0.1661, 0.0145], ["N", 0.8339, 0.4961, 0.0133], ["N", 0.0023, 0.8298, 0.0152], ["N", 0.0027, 0.3333, 0.0149], ["Ga", 0.1665, 0.6647, 0.0574], ["Ga", 0.3358, 0.0013, 0.0577], ["Ga", 0.1677, 0.1675, 0.0583], ["Ga", 0.3345, 0.5005, 0.0566], ["Ga", 0.5001, 0.8332, 0.0574], ["Ga", 0.5003, 0.3332, 0.0572], ["Ga", 0.6661, 0.6651, 0.0572], ["Ga", 0.8328, 0.9992, 0.0584], ["Ga", 0.6657, 0.1668, 0.0577], ["Ga", 0.8335, 0.4991, 0.0571], ["Ga", 0.9999, 0.8323, 0.0584], ["Ga", 0.001, 0.3343, 0.058], ["N", 0.0, 0.5, 0.0722], ["N", 0.1667, 0.8333, 0.0722], ["N", 0.0, 0.0, 0.0722], ["N", 0.1667, 0.3333, 0.0722], ["N", 0.3333, 0.6667, 0.0722], ["N", 0.3333, 0.1667, 0.0722], ["N", 0.5, 0.5, 0.0722], ["N", 0.6667, 0.8333, 0.0722], ["N", 0.5, 0.0, 0.0722], ["N", 0.6667, 0.3333, 0.0722], ["N", 0.8333, 0.6667, 0.0722], ["N", 0.8333, 0.1667, 0.0722], ["Ga", 0.0, 0.5, 0.1158], ["Ga", 0.1667, 0.8333, 0.1158], ["Ga", 0.0, 0.0, 0.1158], ["Ga", 0.1667, 0.3333, 0.1158], ["Ga", 0.3333, 0.6667, 0.1158], ["Ga", 0.3333, 0.1667, 0.1158], ["Ga", 0.5, 0.5, 0.1158], ["Ga", 0.6667, 0.8333, 0.1158], ["Ga", 0.5, 0.0, 0.1158], ["Ga", 0.6667, 0.3333, 0.1158], ["Ga", 0.8333, 0.6667, 0.1158], ["Ga", 0.8333, 0.1667, 0.1158], ["N", 0.1667, 0.6667, 0.13], ["N", 0.3333, 1.0, 0.13], ["N", 0.1667, 0.1667, 0.13], ["N", 0.3333, 0.5, 0.13], ["N", 0.5, 0.8333, 0.13], ["N", 0.5, 0.3333, 0.13], ["N", 0.6667, 0.6667, 0.13], ["N", 0.8333, 1.0, 0.13], ["N", 0.6667, 0.1667, 0.13], ["N", 0.8333, 0.5, 0.13], ["N", 0.0, 0.8333, 0.13], ["N", 1.0, 0.3333, 0.13], ["Ga", 0.1667, 0.6667, 0.1737], ["Ga", 0.3333, 1.0, 0.1737], ["Ga", 0.1667, 0.1667, 0.1737], ["Ga", 0.3333, 0.5, 0.1737], ["Ga", 0.5, 0.8333, 0.1737], ["Ga", 0.5, 0.3333, 0.1737], ["Ga", 0.6667, 0.6667, 0.1737], ["Ga", 0.8333, 1.0, 0.1737], ["Ga", 0.6667, 0.1667, 0.1737], ["Ga", 0.8333, 0.5, 0.1737], ["Ga", 0.0, 0.8333, 0.1737], ["Ga", 1.0, 0.3333, 0.1737], ["N", 0.0, 0.5, 0.1879], ["N", 0.1667, 0.8333, 0.1879], ["N", 0.0, 0.0, 0.1879], ["N", 0.1667, 0.3333, 0.1879], ["N", 0.3333, 0.6667, 0.1879], ["N", 0.3333, 0.1667, 0.1879], ["N", 0.5, 0.5, 0.1879], ["N", 0.6667, 0.8333, 0.1879], ["N", 0.5, 0.0, 0.1879], ["N", 0.6667, 0.3333, 0.1879], ["N", 0.8333, 0.6667, 0.1879], ["N", 0.8333, 0.1667, 0.1879], ["Ga", 0.0, 0.5, 0.2316], ["Ga", 0.1667, 0.8333, 0.2316], ["Ga", 0.0, 0.0, 0.2316], ["Ga", 0.1667, 0.3333, 0.2316], ["Ga", 0.3333, 0.6667, 0.2316], ["Ga", 0.3333, 0.1667, 0.2316], ["Ga", 0.5, 0.5, 0.2316], ["Ga", 0.6667, 0.8333, 0.2316], ["Ga", 0.5, 0.0, 0.2316], ["Ga", 0.6667, 0.3333, 0.2316], ["Ga", 0.8333, 0.6667, 0.2316], ["Ga", 0.8333, 0.1667, 0.2316], ["N", 0.1667, 0.6667, 0.2458], ["N", 0.3333, 1.0, 0.2458], ["N", 0.1667, 0.1667, 0.2458], ["N", 0.3333, 0.5, 0.2458], ["N", 0.5, 0.8333, 0.2458], ["N", 0.5, 0.3333, 0.2458], ["N", 0.6667, 0.6667, 0.2458], ["N", 0.8333, 1.0, 0.2458], ["N", 0.6667, 0.1667, 0.2458], ["N", 0.8333, 0.5, 0.2458], ["N", 0.0, 0.8333, 0.2458], ["N", 1.0, 0.3333, 0.2458], ["H", 0.3333, 1.0, 0.2686], ["H", 0.1667, 0.1667, 0.2686], ["H", 0.3333, 0.5, 0.2686], ["H", 0.5, 0.8333, 0.2686], ["H", 0.6667, 0.6667, 0.2686], ["H", 0.6667, 0.1667, 0.2686], ["H", 0.8333, 0.5, 0.2686], ["H", 0.0, 0.8333, 0.2686], ["H", 1.0, 0.3333, 0.2686], ["O", 0.7357, 0.952, 0.721], ["O", 0.1631, 0.9104, 0.7207], ["O", 0.0182, 0.0815, 0.7205], ["Zr", 0.0092, 0.7064, 0.6964], ["O", 0.5357, 0.6134, 0.8873], ["O", 0.4666, 0.3686, 0.8462], ["O", 0.58, 0.4961, 0.729], ["O", 0.1916, 0.8508, 0.962], ["O", 0.5136, 0.5066, 0.6648], ["O", 0.4004, 0.4377, 0.7817], ["Zr", 0.6507, 0.5627, 0.8619], ["Zr", 0.9151, 0.4414, 0.8118], ["O", 0.7219, 0.2156, 0.7275], ["O", 0.0586, 0.7975, 0.7721], ["Zr", 0.0548, 0.7447, 0.8647], ["O", 0.0175, 0.3449, 0.8032], ["La", 0.7737, 0.6045, 0.7637], ["Zr", 0.6599, 0.5061, 0.6887], ["O", 0.4693, 0.9806, 0.6672], ["O", 0.4149, 0.9316, 0.7263], ["O", 0.8299, 0.1977, 0.6657], ["O", 0.3221, 0.6461, 0.6698], ["La", 0.167, 0.3999, 0.8494], ["O", 0.3413, 0.6874, 0.8917], ["Zr", 0.85, 0.9112, 0.6953], ["Zr", 0.4993, 0.747, 0.8639], ["O", 0.3594, 0.9868, 0.7779], ["O", 0.4599, 0.1182, 0.832], ["O", 0.0761, 0.7215, 0.9094], ["Zr", 0.4861, 0.2804, 0.9303], ["O", 0.1468, 0.3142, 0.9585], ["O", 0.4298, 0.1782, 0.7203], ["Zr", 0.5441, 0.1155, 0.752], ["O", 0.1039, 0.9843, 0.9064], ["O", 0.8368, 0.5239, 0.7124], ["Zr", 0.4008, 0.6178, 0.7838], ["O", 0.2853, 0.7286, 0.7903], ["O", 0.7319, 0.3086, 0.8314], ["Zr", 0.974, 0.3106, 0.9304], ["O", 0.6747, 0.3505, 0.6673], ["La", 0.8284, 0.5037, 0.922], ["O", 0.0562, 0.9047, 0.8454], ["Zr", 0.3646, 0.9098, 0.819], ["O", 0.4546, 0.1132, 0.9035], ["Zr", 0.7157, 0.9316, 0.8065], ["O", 0.6207, 0.4172, 0.8969], ["Zr", 0.8409, 0.3407, 0.693], ["O", 0.0007, 0.0293, 0.664], ["O", 0.2695, 0.3562, 0.7174], ["Zr", 0.7103, 0.9911, 0.9379], ["O", 0.1567, 0.3495, 0.6651], ["O", 0.8742, 0.4795, 0.7727], ["La", 0.6551, 0.1381, 0.8685], ["O", 0.3123, 0.1582, 0.9585], ["O", 0.5954, 0.7499, 0.7812], ["Zr", 0.3333, 0.0111, 0.6919], ["O", 0.3159, 0.2789, 0.9082], ["O", 0.0215, 0.9929, 0.9622], ["O", 0.8353, 0.6842, 0.6674], ["O", 0.1372, 0.6557, 0.7194], ["Zr", 0.0335, 0.8357, 0.9405], ["La", 0.3476, 0.8572, 0.9228], ["Zr", 0.2289, 0.7991, 0.7539], ["O", 0.6139, 0.9288, 0.8964], ["O", 0.653, 0.3291, 0.9573], ["O", 0.3476, 0.628, 0.7366], ["O", 0.1206, 0.1854, 0.8562], ["O", 0.5316, 0.905, 0.832], ["O", 0.8335, 0.1647, 0.9622], ["La", 0.287, 0.1214, 0.8656], ["O", 0.6667, 0.0603, 0.7788], ["La", 0.3577, 0.5249, 0.9264], ["O", 0.8919, 0.7899, 0.7232], ["La", 0.5146, 0.8198, 0.7004], ["O", 0.1598, 0.8421, 0.666], ["O", 0.0107, 0.358, 0.7169], ["Zr", 0.2034, 0.5119, 0.7036], ["O", 0.6855, 0.8368, 0.666], ["O", 0.5406, 0.9906, 0.9574], ["O", 0.6893, 0.8335, 0.9593], ["O", 0.1321, 0.3922, 0.9015], ["La", 0.8971, 0.1837, 0.7545], ["Zr", 0.0513, 0.9681, 0.7564], ["O", 0.983, 0.4656, 0.9569], ["O", 0.6936, 0.7828, 0.8427], ["Zr", 0.144, 0.1559, 0.9329], ["Zr", 0.5652, 0.3238, 0.8158], ["O", 0.0389, 0.5801, 0.8424], ["O", 0.7118, 0.5335, 0.8177], ["O", 0.0001, 0.5232, 0.6686], ["O", 0.895, 0.9792, 0.7803], ["O", 0.4883, 0.4579, 0.9565], ["O", 0.931, 0.1016, 0.9166], ["O", 0.3792, 0.6042, 0.8306], ["O", 0.5453, 0.2868, 0.7716], ["Zr", 0.3903, 0.3189, 0.7474], ["Zr", 0.1605, 0.2002, 0.6875], ["O", 0.2717, 0.8713, 0.8586], ["O", 0.8638, 0.6762, 0.9587], ["O", 0.8233, 0.2956, 0.9031], ["O", 0.8076, 0.0721, 0.8393], ["O", 0.2178, 0.1463, 0.7638], ["La", 0.9145, 0.9773, 0.8683], ["O", 0.2988, 0.1531, 0.6666], ["O", 0.3408, 0.6822, 0.9574], ["O", 0.8461, 0.6686, 0.879]]}, "definitions": "The barrier for holes is the channel's valence edge less the insulator's, and that for electrons is the insulator's conduction edge less the channel's. By our own rule, the glass's valence edge passes over one filled level for every 20 anions, which in oxides usually puts it 0.2 to 0.7 eV under the highest, and with nitrogen can put it further. Its conduction edge passes over up to as many empty levels that are spread over fewer than ten atoms.", "run_times": ["r²SCAN and HSE06 on the channel's crystal (4 atoms): 11 s on 16 vCPUs (Intel Xeon).", "melt, quench and vibrations of the glass with PET-MAD, 6 runs (97 atoms): 1,274 to 2,112 s each on 4 vCPUs (AMD EPYC, Intel Xeon).", "r²SCAN relaxation of the glass in the DFT code, 6 runs (97 atoms): 145 to 419 s each on 16 vCPUs (AMD EPYC).", "levels of the glass in the DFT code, once with HSE06 and twice with dielectric-dependent PBE0, 6 runs (97 atoms): 240 to 477 s each on 16 vCPUs (AMD EPYC, Intel Xeon).", "melt and quench of the insulator on the channel with PET-MAD, 10 runs (274 atoms): 848 to 3,714 s each on 16 vCPUs (AMD EPYC).", "r²SCAN relaxation of the stack in the DFT code, 10 runs (364 atoms): 398 to 712 s each on 16 vCPUs (Intel Xeon)."]}